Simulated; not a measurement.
{"formula": "Ca2MgAg3", "space_group": "P6_3/mmc", "property": "plasma frequency and Fermi velocity", "method": {"name": "r²SCAN", "program": "The DFT code and BoltzTraP2 26.3.1", "known_error": "In our tests on 28 metals, its plasma frequencies missed the measured ones by 13% in the median and were mostly too high, most of all in the magnets Fe and FeSn, at 1.7 and 2.6 times the measured."}, "notes": ["BoltzTraP2 interpolated the bands from 2760 irreducible k-points. The sums over the Fermi surface are at 300 K, without spin–orbit coupling. The plasma frequency is Drude's, unscreened. All electrons are taken to have one mean free path λ, which isn't calculated. Correlations that make electrons heavier are left out."], "values": {"plasma_frequency_eV": 4.65, "rms_fermi_velocity_1e5_m_per_s": 5.75, "resistivity_times_mean_free_path_1e-16_ohm_m2": 15.0, "lowest_plasma_frequency_eV": 4.51, "highest_plasma_frequency_eV": 4.92, "resistivity_times_mean_free_path_along_best_axis_1e-16_ohm_m2": 13.5, "resistivity_times_mean_free_path_along_worst_axis_1e-16_ohm_m2": 15.8}, "structure": {"cell": {"a": 5.914, "c": 9.03}, "sites": [["Ca", "4f", "1/3", "2/3", 0.0596], ["Mg", "2a", 0, 0, 0], ["Ag", "6h", 0.83, 0.66, 0.25]], "relaxed_in": "r²SCAN", "starting_structure": "a calculated one from the Materials Project"}, "ground_state": {"method": "r²SCAN", "program": "dft", "energy_above_hull_meV_per_atom": 26, "magnetic_order": "none"}, "notes_on_the_results": {"notes": ["The plasma frequency is 4.51 eV in the ab plane and 4.92 along c, with a root mean square of 4.65. On their own k-mesh, these sums have 0.57 states per eV and atom at the Fermi level.", "The resistivity times λ is 15.8 × 10⁻¹⁶ Ω m² in the ab plane and 13.5 along c, with a harmonic mean of 15.0."]}, "run_times": {"this_property": ["r²SCAN single point with band energies (12 atoms, 245 k-points, bands at 30 k-points): 18 s on 4 vCPUs (AMD EPYC).", "r²SCAN single point with band energies, 13 runs (12 atoms, 245 k-points): from 13 s (bands at 180 k-points) to 43 s (bands at 920 k-points) on 16 vCPUs, summing to 5.1 min.", "BoltzTraP2, band interpolation and Boltzmann transport, 6 runs (12 atoms, 10 bands): from 6 s (30 irreducible k-points) to 94 s (2,760 irreducible k-points) on 4 vCPUs (AMD EPYC), summing to 2.6 min.", "Together these used 93 vCPU-minutes."]}}